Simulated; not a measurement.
{"series": "CO₂ in amorphous films", "what_changes": "the film", "about": "These values are gathered from the members' own records, and the series may have further members that aren't given here. A pair of members is compared in the methods that have both. The methods disagree on it if two put it in opposite orders, each by more than any stated margin, and it's otherwise too close to tell if one is within that margin. Signs are counted likewise. A percentage is null where the mean size is within the margin. Agreement between methods doesn't show that they're right.", "quantities": [{"quantity": "the energy of solution at the lowest site, above the free gas, in eV", "methods_and_checks": ["Plane-wave PAW DFT in VASP 6.6.1, at Γ, as medians over up to five periodic amorphous cells of about 100 to 150 atoms, each with one whole, neutral molecule or atom of the gas. The cells were quenched by a learned potential, or built by bond switching with an assumed chemistry, and then relaxed by DFT. A learned potential proposed the sites and paths, with N₂ standing in for O₂ and NO, and r²SCAN+rVV10 converged those that decide. The other methods are single points at its structures, and r²SCAN alone lacks long-range dispersion. There is no zero-point or thermal term. Only the whole gas is followed. One that reacts with a film may be held more tightly, or pass through in another form, which these values leave out. r²SCAN+rVV10's medians, with zero-point energy, were compared with measurements by marks that were set beforehand. For He, Ne, H₂, O₂, Ar and N₂ in plain, melt-quenched amorphous SiO₂ they're 0.07 eV from silica glass's heats of solution on average, and five bind too strongly. That passes the mark of 0.1 eV, but is 64% of their mean size, so it shows little more than that they're small. SiO₂ of ordinary density that was built by bond switching does the same. No other member was checked."], "members": [{"member": "amorphous As₂Se₃", "note": "In 5 of 5 cells, r²SCAN+rVV10 gives -0.20, -0.29, -0.09, -0.46 and -0.41.", "r²SCAN+rVV10": -0.29, "r²SCAN": 0.06}, {"member": "amorphous GeSe₂", "note": "In 5 of 5 cells, r²SCAN+rVV10 gives -0.44, -0.41, -0.48, -0.27 and -0.37. Doubts: the film settled round the gas."}, {"member": "amorphous GeS₂", "note": "In 5 of 5 cells, r²SCAN+rVV10 gives -0.34, -0.42, -0.30, -0.40 and -0.45. Doubts: a relaxation is unfinished.", "r²SCAN": -0.12}, {"member": "amorphous SiBCN with 8% H", "note": "In 5 of 5 cells, r²SCAN+rVV10 gives -0.60, -0.56, -0.56, -0.34 and -0.62. Doubts: the gas often reacted with the film in the learned potential.", "r²SCAN": -0.2}, {"member": "amorphous SiOCN with 11% H", "note": "In 5 of 5 cells, r²SCAN+rVV10 gives -0.50, -0.54, -0.61, -0.54 and -0.52. Doubts: the gas sometimes reacted with the film in the learned potential.", "r²SCAN": -0.23}, {"member": "amorphous SiO₂", "note": "In 5 of 5 cells, r²SCAN+rVV10 gives -0.47, -0.47, -0.58, -0.47 and -0.45."}, {"member": "amorphous SiO₂ of low density", "note": "In 5 of 5 cells, r²SCAN+rVV10 gives -0.48, -0.44, -0.47, -0.43 and -0.45.", "r²SCAN+rVV10": -0.45, "r²SCAN": -0.2}, {"member": "amorphous SiO₂ of ordinary density, built by bond switching", "note": "In 5 of 5 cells, r²SCAN+rVV10 gives -0.54, -0.45, -0.57, -0.49 and -0.47."}, {"member": "amorphous SiO₂ with one OH group to six Si", "note": "In 5 of 5 cells, r²SCAN+rVV10 gives -0.53, -0.60, -0.40, -0.53 and -0.48.", "rev-vdW-DF2": -0.39, "r²SCAN": -0.21}, {"member": "amorphous Si₄O₅N₂", "note": "In 5 of 5 cells, r²SCAN+rVV10 gives -0.54, -0.46, -0.52, -0.40 and -0.36. Doubts: the gas sometimes reacted with the film in the learned potential.", "r²SCAN": -0.08}, {"member": "amorphous TiSi₂O₆", "note": "In 5 of 5 cells, r²SCAN+rVV10 gives -0.47, -0.55, -0.38, -0.52 and -0.62. Doubts: the gas sometimes reacted with the film in the learned potential; the film settled round the gas.", "r²SCAN": -0.2}, {"member": "amorphous silicon oxycarbide with 9% C and no H", "note": "In 5 of 5 cells, r²SCAN+rVV10 gives -0.55, -0.45, -0.52, -0.53 and -0.52. Doubts: the gas sometimes reacted with the film in the learned potential.", "r²SCAN": -0.23}, {"member": "borophosphosilicate glass with three B and two P to 14 Si", "note": "In 5 of 5 cells, r²SCAN+rVV10 gives -0.52, -0.46, -0.48, -0.51 and -0.40.", "r²SCAN": -0.15}, {"member": "borosilicate glass with four B to 15 Si", "note": "In 5 of 5 cells, r²SCAN+rVV10 gives -0.46, -0.56, -0.48, -0.52 and -0.49. Doubts: a relaxation failed.", "rev-vdW-DF2": -0.39}, {"member": "densified amorphous SiO₂", "note": "In 5 of 5 cells, r²SCAN+rVV10 gives 0.20, -0.32, -0.11, -0.30 and -0.24.", "r²SCAN+rVV10": -0.24, "rev-vdW-DF2": -0.04, "PBE0-D3(BJ)": -0.08}, {"member": "hydrogenated amorphous carbon (a-C:H) with 36% H", "note": "In 5 of 5 cells, r²SCAN+rVV10 gives -0.30, -0.51, -0.45, 0.08 and -0.52. Doubts: the gas sometimes reacted with the film in the learned potential.", "r²SCAN+rVV10": -0.45, "r²SCAN": -0.1}, {"member": "hydrogenated amorphous silicon carbide (SiC:H) with 42% H", "note": "In 5 of 5 cells, r²SCAN+rVV10 gives 0.12, 0.45, -0.38, -0.44 and -0.23. Doubts: the gas sometimes reacted with the film in the learned potential.", "r²SCAN+rVV10": -0.23, "rev-vdW-DF2": -0.1}, {"member": "hydrogenated amorphous silicon carbonitride (SiCN:H) with 21% H", "note": "In 5 of 5 cells, r²SCAN+rVV10 gives 0.43, -0.33, -0.46, -0.45 and -0.44. Doubts: the gas often reacted with the film in the learned potential; the film settled round the gas.", "r²SCAN+rVV10": -0.44, "r²SCAN": -0.07}, {"member": "hydrogenated amorphous silicon carbonitride (SiCN:H) with 39% H", "note": "In 5 of 5 cells, r²SCAN+rVV10 gives -0.43, -0.47, -0.39, -0.37 and -0.56. Doubts: the gas sometimes reacted with the film in the learned potential.", "r²SCAN+rVV10": -0.43}, {"member": "hydrogenated amorphous silicon nitride (SiN:H) with 20% H", "note": "In 5 of 5 cells, r²SCAN+rVV10 gives -0.24, 0.30, 0.37, -0.66 and -0.65. Doubts: the gas often reacted with the film in the learned potential.", "r²SCAN+rVV10": -0.24, "rev-vdW-DF2": -0.06}, {"member": "hydrogenated amorphous silicon, with 10% H", "note": "In 5 of 5 cells, r²SCAN+rVV10 gives -0.13, 0.55, -0.33, 0.09 and -0.25. Doubts: the gas often reacted with the film in the learned potential.", "PBE0-D3(BJ)": -0.16, "r²SCAN": 0.2}, {"member": "organosilicate glass (SiCOH) with CH₂ as a quarter of its bridges", "note": "In 5 of 5 cells, r²SCAN+rVV10 gives -0.47, -0.44, -0.41, -0.41 and -0.48.", "r²SCAN+rVV10": -0.44}, {"member": "organosilicate glass (SiCOH) with one methyl group to each Si", "note": "In 5 of 5 cells, r²SCAN+rVV10 gives -0.39, -0.34, -0.42, -0.42 and -0.40.", "rev-vdW-DF2": -0.3, "r²SCAN": -0.12}, {"member": "organosilicate glass (SiCOH) with one methyl group to three Si", "note": "In 5 of 5 cells, r²SCAN+rVV10 gives -0.41, -0.41, -0.42, -0.43 and -0.46.", "r²SCAN": -0.16}, {"member": "organosilicate glass (SiCOH) with two methyl groups to three Si", "note": "In 5 of 5 cells, r²SCAN+rVV10 gives -0.32, -0.48, -0.40, -0.39 and -0.45.", "PBE0-D3(BJ)": -0.3, "r²SCAN": -0.1}, {"member": "phosphosilicate glass with one P to eight Si", "note": "In 5 of 5 cells, r²SCAN+rVV10 gives -0.46, -0.49, -0.54, -0.55 and -0.42."}, {"member": "porous organosilicate glass (SiCOH) with two methyl groups to three Si", "note": "In 5 of 5 cells, r²SCAN+rVV10 gives -0.45, -0.45, -0.38, -0.39 and -0.41."}]}, {"quantity": "the barrier to permeation, which is the highest energy on the lowest endless path minus the free gas's, in eV", "methods_and_checks": ["Plane-wave PAW DFT in VASP 6.6.1, at Γ, as medians over up to five periodic amorphous cells of about 100 to 150 atoms, each with one whole, neutral molecule or atom of the gas. The cells were quenched by a learned potential, or built by bond switching with an assumed chemistry, and then relaxed by DFT. A learned potential proposed the sites and paths, with N₂ standing in for O₂ and NO, and r²SCAN+rVV10 converged those that decide. The other methods are single points at its structures, and r²SCAN alone lacks long-range dispersion. There is no zero-point or thermal term. Only the whole gas is followed. One that reacts with a film may be held more tightly, or pass through in another form, which these values leave out. r²SCAN+rVV10's medians, with zero-point energy, were compared with measurements by marks that were set beforehand. Plain, melt-quenched amorphous SiO₂ passes, against silica glass. For He, Ne, H₂, O₂, Ar and N₂ the barriers to diffusion are off by 0.11 eV (14%) on average, and the permeabilities, at 200 to 1,000 °C, by a factor of 5. With Kr too, the permeabilities' activation energies are off by 0.16 eV (19%). Ar's barriers are too high, and O₂'s and N₂'s too low. SiO₂ of ordinary density that was built by bond switching is too open: its permeabilities are about 30 times too high, and their activation energies just miss their mark of 25%. A looser set of four barriers to diffusion, whose real films may differ from these cells, is off by 44%, and misses its mark of 35%. He's in amorphous ZrSiO₄ is within 1%, and water's is too low by under 10% in SiO₂ and by about a quarter in porous SiCOH, but H₂'s in hydrogenated carbon is six times too high. Against membranes that probably have pores or defects, with no mark, the activation energies of He and H₂ in SiC:H are six to eight times too high, and in the most methylated SiCOH, He's is about 20% too high and CO₂'s a third of the measured one. So a deposited film may pass a gas far more easily than these cells do. No other member was checked."], "members": [{"member": "amorphous As₂Se₃", "note": "In 5 of 5 cells, r²SCAN+rVV10 gives 0.93, 0.92, 0.90, 0.77 and 0.36. Doubts: a lower path may have been missed."}, {"member": "amorphous GeSe₂", "note": "In 5 of 5 cells, r²SCAN+rVV10 gives 0.88, 0.41, 0.28, 0.73 and 0.17. Doubts: the film settled round the gas.", "rev-vdW-DF2": 0.43}, {"member": "amorphous GeS₂", "note": "In 5 of 5 cells, r²SCAN+rVV10 gives 0.41, 0.36, 0.28, -0.09 and 0.27. Doubts: a relaxation is unfinished; a cell's value is only a lower bound.", "PBE0-D3(BJ)": 0.25}, {"member": "amorphous SiBCN with 8% H", "note": "In 3 of 5 cells, r²SCAN+rVV10 gives 0.80, 0.73 and 0.48. Doubts: the gas often reacted with the film in the learned potential; the cells with no path may be the higher ones; in DFT the gas reacts on its path.", "rev-vdW-DF2": 0.95}, {"member": "amorphous SiOCN with 11% H", "note": "Doubts: the gas sometimes reacted with the film in the learned potential.", "PBE0-D3(BJ)": 0.68, "r²SCAN": 0.97}, {"member": "amorphous SiO₂", "note": "In 5 of 5 cells, r²SCAN+rVV10 gives 0.56, 0.47, 0.65, -0.11 and 0.67."}, {"member": "amorphous SiO₂ of low density", "note": "In 5 of 5 cells, r²SCAN+rVV10 gives -0.30, -0.32, -0.28, 0.35 and -0.27. Doubts: a relaxation failed; a lower path may have been missed; a cell's value may be too low.", "rev-vdW-DF2": -0.16, "PBE0-D3(BJ)": -0.21}, {"member": "amorphous SiO₂ of ordinary density, built by bond switching", "note": "In 5 of 5 cells, r²SCAN+rVV10 gives 0.06, 0.89, 0.54, 0.46 and 0.73."}, {"member": "amorphous SiO₂ with one OH group to six Si", "note": "Doubts: a lower path may have been missed.", "PBE0-D3(BJ)": 0.6}, {"member": "amorphous Si₄O₅N₂", "note": "Doubts: the gas sometimes reacted with the film in DFT.", "r²SCAN+rVV10": 1.39, "rev-vdW-DF2": 1.54, "PBE0-D3(BJ)": 1.58, "r²SCAN": 1.81}, {"member": "amorphous TiSi₂O₆", "note": "In 5 of 5 cells, r²SCAN+rVV10 gives 0.96, 0.69, 1.10, 0.74 and 0.81. Doubts: the gas sometimes reacted with the film in the learned potential; the film settled round the gas.", "r²SCAN+rVV10": 0.81, "PBE0-D3(BJ)": 1.03}, {"member": "amorphous silicon oxycarbide with 9% C and no H", "note": "In 5 of 5 cells, r²SCAN+rVV10 gives 2.92, -0.29, 0.14, 0.64 and 0.35. Doubts: the gas sometimes reacted with the film in the learned potential; a cell's value may be too low.", "PBE0-D3(BJ)": 0.43}, {"member": "borophosphosilicate glass with three B and two P to 14 Si"}, {"member": "borosilicate glass with four B to 15 Si", "note": "In 5 of 5 cells, r²SCAN+rVV10 gives 0.12, 0.71, 0.98, 0.53 and 0.90. Doubts: a relaxation failed."}, {"member": "densified amorphous SiO₂", "note": "Doubts: a lower path may have been missed.", "r²SCAN+rVV10": 2.02, "rev-vdW-DF2": 2.24, "PBE0-D3(BJ)": 2.21, "r²SCAN": 2.43}, {"member": "hydrogenated amorphous carbon (a-C:H) with 36% H", "note": "In 5 of 5 cells, r²SCAN+rVV10 gives 1.83, 0.85, 2.12, 1.97 and 1.10. Doubts: the gas sometimes reacted with the film in the learned potential.", "r²SCAN+rVV10": 1.83, "rev-vdW-DF2": 1.96, "PBE0-D3(BJ)": 1.9, "r²SCAN": 2.25}, {"member": "hydrogenated amorphous silicon carbide (SiC:H) with 42% H", "note": "Doubts: the gas sometimes reacted with the film in the learned potential; a cell's value is only a lower bound.", "r²SCAN+rVV10": 1.73, "rev-vdW-DF2": 1.9, "PBE0-D3(BJ)": 1.64, "r²SCAN": 2.09}, {"member": "hydrogenated amorphous silicon carbonitride (SiCN:H) with 21% H", "note": "In 2 of 5 cells, r²SCAN+rVV10 gives 2.10 and 0.40. Doubts: the gas often reacted with the film in the learned potential; the cells with no path may be the higher ones; in DFT the gas reacts on its path.", "rev-vdW-DF2": 1.45, "r²SCAN": 1.62}, {"member": "hydrogenated amorphous silicon carbonitride (SiCN:H) with 39% H", "note": "Doubts: the gas sometimes reacted with the film in the learned potential."}, {"member": "hydrogenated amorphous silicon, with 10% H", "note": "In 1 of 5 cells, r²SCAN+rVV10 gives 1.44. Doubts: the gas often reacted with the film in the learned potential; the cells with no path may be the higher ones.", "r²SCAN+rVV10": 1.44, "rev-vdW-DF2": 1.45, "PBE0-D3(BJ)": 1.35, "r²SCAN": 1.79}, {"member": "organosilicate glass (SiCOH) with CH₂ as a quarter of its bridges", "note": "In 5 of 5 cells, r²SCAN+rVV10 gives 0.52, 0.34, 0.06, 0.07 and 0.83. Doubts: a lower path may have been missed.", "rev-vdW-DF2": 0.57, "PBE0-D3(BJ)": 0.45, "r²SCAN": 0.68}, {"member": "organosilicate glass (SiCOH) with one methyl group to each Si", "note": "In 5 of 5 cells, r²SCAN+rVV10 gives 0.03, 0.37, -0.01, -0.08 and 0.01. Doubts: a lower path may have been missed; a cell's value may be too low.", "PBE0-D3(BJ)": 0.1}, {"member": "organosilicate glass (SiCOH) with one methyl group to three Si", "note": "In 5 of 5 cells, r²SCAN+rVV10 gives 0.14, -0.12, 0.32, 0.22 and 0.41. Doubts: a cell's value may be too low."}, {"member": "organosilicate glass (SiCOH) with two methyl groups to three Si", "note": "In 5 of 5 cells, r²SCAN+rVV10 gives 0.28, -0.10, -0.03, -0.16 and 0.05. Doubts: a cell's value may be too low; a lower path may have been missed; a relaxation failed.", "rev-vdW-DF2": 0.12}, {"member": "phosphosilicate glass with one P to eight Si", "note": "In 5 of 5 cells, r²SCAN+rVV10 gives 0.96, 0.51, 0.89, 0.64 and 0.48. Doubts: a relaxation failed; a cell's highest top wasn't reached.", "rev-vdW-DF2": 0.95}, {"member": "porous organosilicate glass (SiCOH) with two methyl groups to three Si", "note": "In 5 of 5 cells, r²SCAN+rVV10 gives -0.20, -0.21, -0.18, -0.18 and -0.27. Doubts: a lower path may have been missed; a cell's value may be too low.", "r²SCAN+rVV10": -0.2, "rev-vdW-DF2": -0.16, "r²SCAN": -0.04}]}, {"quantity": "the barrier to diffusion, which is the highest energy on the lowest endless path minus the lowest site's, in eV", "methods_and_checks": ["Plane-wave PAW DFT in VASP 6.6.1, at Γ, as medians over up to five periodic amorphous cells of about 100 to 150 atoms, each with one whole, neutral molecule or atom of the gas. The cells were quenched by a learned potential, or built by bond switching with an assumed chemistry, and then relaxed by DFT. A learned potential proposed the sites and paths, with N₂ standing in for O₂ and NO, and r²SCAN+rVV10 converged those that decide. The other methods are single points at its structures, and r²SCAN alone lacks long-range dispersion. There is no zero-point or thermal term. Only the whole gas is followed. One that reacts with a film may be held more tightly, or pass through in another form, which these values leave out. r²SCAN+rVV10's medians, with zero-point energy, were compared with measurements by marks that were set beforehand. Plain, melt-quenched amorphous SiO₂ passes, against silica glass. For He, Ne, H₂, O₂, Ar and N₂ the barriers to diffusion are off by 0.11 eV (14%) on average, and the permeabilities, at 200 to 1,000 °C, by a factor of 5. With Kr too, the permeabilities' activation energies are off by 0.16 eV (19%). Ar's barriers are too high, and O₂'s and N₂'s too low. SiO₂ of ordinary density that was built by bond switching is too open: its permeabilities are about 30 times too high, and their activation energies just miss their mark of 25%. A looser set of four barriers to diffusion, whose real films may differ from these cells, is off by 44%, and misses its mark of 35%. He's in amorphous ZrSiO₄ is within 1%, and water's is too low by under 10% in SiO₂ and by about a quarter in porous SiCOH, but H₂'s in hydrogenated carbon is six times too high. Against membranes that probably have pores or defects, with no mark, the activation energies of He and H₂ in SiC:H are six to eight times too high, and in the most methylated SiCOH, He's is about 20% too high and CO₂'s a third of the measured one. So a deposited film may pass a gas far more easily than these cells do. No other member was checked."], "members": [{"member": "amorphous As₂Se₃", "note": "Doubts: a lower path may have been missed.", "rev-vdW-DF2": 0.95, "PBE0-D3(BJ)": 1.03, "r²SCAN": 1.15}, {"member": "amorphous GeSe₂", "note": "In 5 of 5 cells, r²SCAN+rVV10 gives 1.32, 0.83, 0.76, 1.00 and 0.55. Doubts: the film settled round the gas."}, {"member": "amorphous GeS₂", "note": "In 5 of 5 cells, r²SCAN+rVV10 gives 0.75, 0.79, 0.58, 0.31 and 0.72. Doubts: a relaxation is unfinished; a cell's value is only a lower bound."}, {"member": "amorphous SiBCN with 8% H", "note": "Doubts: the gas often reacted with the film in the learned potential; the cells with no path may be the higher ones; in DFT the gas reacts on its path.", "rev-vdW-DF2": 1.38, "r²SCAN": 1.3}, {"member": "amorphous SiOCN with 11% H", "note": "Doubts: the gas sometimes reacted with the film in the learned potential."}, {"member": "amorphous SiO₂"}, {"member": "amorphous SiO₂ of low density", "note": "In 5 of 5 cells, r²SCAN+rVV10 gives 0.18, 0.12, 0.19, 0.78 and 0.18. Doubts: a relaxation failed; a lower path may have been missed; a cell's value may be too low.", "PBE0-D3(BJ)": 0.21}, {"member": "amorphous SiO₂ of ordinary density, built by bond switching", "PBE0-D3(BJ)": 1.16}, {"member": "amorphous SiO₂ with one OH group to six Si", "note": "Doubts: a lower path may have been missed."}, {"member": "amorphous Si₄O₅N₂", "note": "In 5 of 5 cells, r²SCAN+rVV10 gives 1.93, 2.97, 1.80, 3.12 and 1.37. Doubts: the gas sometimes reacted with the film in DFT.", "r²SCAN+rVV10": 1.93, "rev-vdW-DF2": 1.96, "PBE0-D3(BJ)": 2.03, "r²SCAN": 1.99}, {"member": "amorphous TiSi₂O₆", "note": "Doubts: the gas sometimes reacted with the film in the learned potential; the film settled round the gas.", "r²SCAN+rVV10": 1.42, "rev-vdW-DF2": 1.52, "PBE0-D3(BJ)": 1.5, "r²SCAN": 1.46}, {"member": "amorphous silicon oxycarbide with 9% C and no H", "note": "Doubts: the gas sometimes reacted with the film in the learned potential; a cell's value may be too low."}, {"member": "borophosphosilicate glass with three B and two P to 14 Si", "rev-vdW-DF2": 1.4, "PBE0-D3(BJ)": 1.36, "r²SCAN": 1.31}, {"member": "borosilicate glass with four B to 15 Si", "note": "Doubts: a relaxation failed.", "PBE0-D3(BJ)": 1.36}, {"member": "densified amorphous SiO₂", "note": "In 5 of 5 cells, r²SCAN+rVV10 gives 2.27, 1.60, 2.13, 2.06 and 2.47. Doubts: a lower path may have been missed.", "r²SCAN+rVV10": 2.13, "rev-vdW-DF2": 2.24, "PBE0-D3(BJ)": 2.15, "r²SCAN": 2.15}, {"member": "hydrogenated amorphous carbon (a-C:H) with 36% H", "note": "In 5 of 5 cells, r²SCAN+rVV10 gives 2.13, 1.36, 2.57, 1.90 and 1.62. Doubts: the gas sometimes reacted with the film in the learned potential.", "r²SCAN+rVV10": 1.9, "rev-vdW-DF2": 1.96, "PBE0-D3(BJ)": 1.78, "r²SCAN": 1.84}, {"member": "hydrogenated amorphous silicon carbide (SiC:H) with 42% H", "note": "Doubts: the gas sometimes reacted with the film in the learned potential; a cell's value is only a lower bound.", "r²SCAN+rVV10": 1.69, "rev-vdW-DF2": 1.69, "PBE0-D3(BJ)": 1.54, "r²SCAN": 1.67}, {"member": "hydrogenated amorphous silicon carbonitride (SiCN:H) with 21% H", "note": "In 2 of 5 cells, r²SCAN+rVV10 gives 1.67 and 0.84. Doubts: the gas often reacted with the film in the learned potential; the cells with no path may be the higher ones; in DFT the gas reacts on its path.", "rev-vdW-DF2": 1.33, "r²SCAN": 1.24}, {"member": "hydrogenated amorphous silicon carbonitride (SiCN:H) with 39% H", "note": "In 5 of 5 cells, r²SCAN+rVV10 gives 0.33, 0.66, 0.65, 0.50 and 1.70. Doubts: the gas sometimes reacted with the film in the learned potential.", "rev-vdW-DF2": 0.7, "PBE0-D3(BJ)": 0.59}, {"member": "hydrogenated amorphous silicon, with 10% H", "note": "In 1 of 5 cells, r²SCAN+rVV10 gives 1.35. Doubts: the gas often reacted with the film in the learned potential; the cells with no path may be the higher ones.", "r²SCAN+rVV10": 1.35, "r²SCAN": 1.36}, {"member": "organosilicate glass (SiCOH) with CH₂ as a quarter of its bridges", "note": "In 5 of 5 cells, r²SCAN+rVV10 gives 0.99, 0.78, 0.47, 0.48 and 1.31. Doubts: a lower path may have been missed."}, {"member": "organosilicate glass (SiCOH) with one methyl group to each Si", "note": "In 5 of 5 cells, r²SCAN+rVV10 gives 0.42, 0.72, 0.42, 0.33 and 0.41. Doubts: a lower path may have been missed; a cell's value may be too low.", "PBE0-D3(BJ)": 0.44}, {"member": "organosilicate glass (SiCOH) with one methyl group to three Si", "note": "In 5 of 5 cells, r²SCAN+rVV10 gives 0.55, 0.29, 0.74, 0.65 and 0.88. Doubts: a cell's value may be too low.", "r²SCAN": 0.7}, {"member": "organosilicate glass (SiCOH) with two methyl groups to three Si", "note": "In 5 of 5 cells, r²SCAN+rVV10 gives 0.61, 0.38, 0.38, 0.23 and 0.49. Doubts: a cell's value may be too low; a lower path may have been missed; a relaxation failed."}, {"member": "phosphosilicate glass with one P to eight Si", "note": "Doubts: a relaxation failed; a cell's highest top wasn't reached.", "PBE0-D3(BJ)": 1.18}, {"member": "porous organosilicate glass (SiCOH) with two methyl groups to three Si", "note": "In 5 of 5 cells, r²SCAN+rVV10 gives 0.24, 0.24, 0.20, 0.21 and 0.14. Doubts: a lower path may have been missed; a cell's value may be too low.", "r²SCAN+rVV10": 0.21, "rev-vdW-DF2": 0.2, "PBE0-D3(BJ)": 0.16}]}]}